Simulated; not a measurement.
{"formula": "C7H9Cl3GaN", "space_group": "P-1", "property": "spin–orbit splittings at the band edges", "method": {"name": "r²SCAN with spin–orbit coupling", "program": "dft", "known_error": "In our tests on 11 semiconductors with no atom heavier than tellurium, r²SCAN's split-off energies were typically 5% under the measured ones (in Carrier and Wei, arXiv:cond-mat/0403409), while its gaps are usually too narrow, and its spin splittings have had only one test against measurement (Sakano et al., arXiv:1205.3005)."}, "notes": ["The bands, and so the gap, were made self-consistent with spin–orbit coupling, with no atom moved.", "The crystal has an inversion, which with time reversal keeps every level twofold, so no band's spins are split.", "Coordinates of k are in the reciprocal axes of the conventional cell.", "The remaining notes are on the crystal's structure and ground state.", "In a crystal of molecules, the gap in r²SCAN+rVV10 was typically 35 to 45% narrower than by G₀W₀ in our tests."], "structure": {"cell": {"a": 6.82, "b": 9.08, "c": 9.377, "alpha": 89.23, "beta": 71.87, "gamma": 71.37}, "sites": [["N", "2i", 0.1293, 0.122, 0.2417], ["H", "2i", 0.0608, 0.5534, 0.3028], ["H", "2i", 0.1018, 0.8121, 0.8681], ["H", "2i", 0.1531, 0.3984, 0.8876], ["H", "2i", 0.2513, 0.5468, 0.9282], ["H", "2i", 0.3613, 0.4417, 0.7491], ["H", "2i", 0.3234, 0.4841, 0.4392], ["H", "2i", 0.3495, 0.3056, 0.5242], ["H", "2i", 0.3554, 0.0714, 0.3548], ["H", "2i", 0.4609, 0.6897, 0.6503], ["Ga", "2i", 0.153, 0.9013, 0.2221], ["C", "2i", 0.012, 0.7699, 0.8105], ["C", "2i", 0.0441, 0.612, 0.7897], ["C", "2i", 0.0803, 0.4308, 0.2853], ["C", "2i", 0.2099, 0.4941, 0.8427], ["C", "2i", 0.228, 0.3193, 0.3381], ["C", "2i", 0.2463, 0.1641, 0.3144], ["C", "2i", 0.3664, 0.3584, 0.4176], ["Cl", "2i", 0.1647, 0.1028, 0.7744], ["Cl", "2i", 0.2402, 0.8024, 0.4145], ["Cl", "2i", 0.4083, 0.7882, 0.0147]], "relaxed_in": "r²SCAN+rVV10", "starting_structure": "a measured one from the Crystallography Open Database"}, "values": {"r²SCAN_gap_without_the_coupling_eV": 3.98, "r²SCAN_gap_with_the_coupling_eV": 3.98, "valence_top_at": "zone-boundary point k = (0, 0.5, −0.5)", "conduction_bottom_at": "zone-boundary point k = (0, 0.5, −0.5)", "valence_spin_splitting_meV": 0, "valence_spin_splitting_coefficient_α_eV_Å": 0, "conduction_spin_splitting_meV": 0, "conduction_spin_splitting_coefficient_α_eV_Å": 0}, "ground_state": {"method": "r²SCAN+rVV10", "program": "dft", "energy_above_hull_meV_per_atom": 104, "magnetic_order": "none"}, "notes_on_the_results": {"notes": ["Without the coupling, neither edge is a threefold level that lies clear of the other bands, so no split-off energy is given.", "The remaining notes are on the crystal's structure and ground state.", "Its volume ends 6% smaller than in the measured structure from which it began. The calculation leaves out thermal and zero-point expansion."]}, "run_times": {"this_property": ["r²SCAN single point, 2 runs (42 atoms): 7 s (18 k-points) and 32 s (90 k-points) on 16 vCPUs.", "r²SCAN single point with band energies, 3 runs (42 atoms, 18 k-points): from 5 s (bands at 15 k-points) to 24 s (bands at 94 k-points) on 16 vCPUs (AMD EPYC), summing to 39 s.", "r²SCAN+SOC single point with band energies (42 atoms, 18 k-points, with a search for the band edges over many further k-points): 23 s on 16 vCPUs (Intel Xeon).", "Together these used 27 vCPU-minutes."]}}